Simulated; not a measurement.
{"formula": "K2AgAs", "space_group": "Cmcm", "property": "electric field gradients and quadrupole couplings", "method": {"name": "r²SCAN+rVV10", "program": "dft", "known_error": "In our tests on 74 crystals, 83 quadrupole couplings of various elements lay typically 10% from the measured ones, and within 25% four times in five, though small ones can be far off."}, "notes": ["The gradients are for atoms at rest. Vzz is the tensor's principal value of largest size. A coupling is the size of eQVzz/h, for the isotope's tabulated quadrupole moment Q (Stone, IAEA, INDC(NDS)-0833, 2021).", "The remaining notes are on the crystal's structure and ground state.", "The gap in r²SCAN+rVV10 is typically 20 to 30% too narrow, by our tests."], "values": {"sites": {"K": {"Vzz_1e21_V_per_m2": -1.16, "asymmetry": 0.14, "isotope": "39K", "quadrupole_coupling_size_MHz": 1.69, "highest_NQR_line_MHz": 0.849}, "Ag": {"Vzz_1e21_V_per_m2": -20.5, "asymmetry": 0.21}, "As": {"Vzz_1e21_V_per_m2": -6.84, "asymmetry": 0.72, "Vzz_axis": "along a", "isotope": "75As", "quadrupole_coupling_size_MHz": 51.4, "highest_NQR_line_MHz": 27.8}}}, "structure": {"cell": {"a": 9.894, "b": 7.873, "c": 5.949}, "sites": [["K", "8g", 0.1713, 0.3577, 0.25], ["Ag", "4a", 0, 0, 0], ["As", "4c", 0, 0.7391, 0.25]], "relaxed_in": "r²SCAN+rVV10", "starting_structure": "a measured one from the Crystallography Open Database"}, "ground_state": {"method": "r²SCAN+rVV10", "program": "dft", "energy_above_hull_meV_per_atom": 0, "magnetic_order": "none"}, "notes_on_the_results": {"notes": ["By Löwdin's projections, As's p orbital along the axis of Vzz holds 1.64 electrons, and the two across it 1.47 each on average. These counts move charge from anions to cations, so they compare only between sites with like neighbours, and to about 0.03 electron. In our tests an imbalance of under 0.2 electron followed the gradient poorly.", "The remaining notes are on the crystal's structure and ground state.", "The crystal's relaxation began in space group C222_1 with 8 atoms in the primitive cell, and ended within 0.03 Å of the higher symmetry of space group Cmcm."]}, "run_times": {"this_property": ["r²SCAN+rVV10 single point with electric field gradients (8 atoms, 180 k-points): 15 s on 4 vCPUs (AMD EPYC).", "r²SCAN+rVV10 single point (8 atoms, 180 k-points): 23 s on 4 vCPUs (AMD EPYC).", "Together these used 2.5 vCPU-minutes."]}}